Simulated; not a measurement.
{"material": "amorphous Ga₂₅Ag₅Te₇₀", "family": "selector and phase-change alloys", "design": {"base": "Te", "second": "Ga", "second_percent": 25, "third": "Ag", "third_percent": 5, "fourth": null, "fourth_percent": 0}, "nominal_atomic_percent": {"Ag": 5.0, "Ga": 25.0, "Te": 70.0}, "method": "One cell of this glass, which learned potentials quenched from the melt and DFT then relaxed. One cell's values scatter about the glass's. The melts were cooled under a load, which was chosen to bring six trial glasses near their measured densities. So fast a quench leaves more disorder than a real glass has, and the composition may really crystallise or unmix. VASP then calculated the cells in r²SCAN+rVV10 at one k-point, without spin. A cell counts as relaxed if no force is over 0.15 eV/Å. A learned potential proposes how the ions follow a strain or a field, and directions in which it slides are pinned. That can leave one cell's modulus a fifth too high. The moduli are Voigt's averages, an upper bound. Neighbours are counted within 0.4 Å of the sum of their covalent radii but not across four-membered rings, and their means are over the atoms. The mean bond length averages each kind of bond's median. The formation energy is from the elements' crystals and molecules, whose runs had their own cutoff and k-meshes, with no correction. The electrons' responses are plain r²SCAN's. The spectrum is of independent electrons on a finer mesh, with the empty bands raised by HSE06's shift. Tauc's line is fitted where α is 100,000 to 400,000 per cm. The index is at 1550 nm, from that spectrum alone. The index leaves out the defects' absorption, below the Tauc gap or under 0.25 eV in r²SCAN. A nearly gapless cell's index can be a fifth from the others'.", "check_against_measurements": {"summary": "Against measurements on chalcogenide films and glasses, this method's mean error, and its root-mean-square error in a change, were: density 3% low and 4% (32 cases, and 1 with no value); Young's modulus 14% low and 20% (32 cases); index 7% high and 11% (18 cases); dielectric constant κ 4% high and 24% (8 cases, and 2 with no value); Tauc gap 22% low and 29% (27 cases). Over amorphous materials of all sorts, they were 1% high and 2% for 50 bond lengths, and 1% high and 13% for 53 coordination numbers. Between like materials the Tauc gap did no better than predicting no change. There were too few cases to judge dielectric constant κ. No formation energy or thermal conductivity was compared.", "properties": {"density": {"bar": "met", "least_change_taken_as_resolved": "10%"}, "Young's modulus": {"bar": "missed, with an error in a change of 20%, against a bar of 13% and 44% for predicting no change", "least_change_taken_as_resolved": "22%"}, "refractive index": {"bar": "missed, with an error in a change of 11%, against a bar of 3.5% and 22% for predicting no change", "least_change_taken_as_resolved": "13%"}, "mean bond length": {"bar": "missed, with an error in a change of 2.7% among films, against a bar of 2% and 22% for predicting no change", "least_change_taken_as_resolved": "4%"}, "mean coordination number": {"bar": "missed, with an error in a change of 13% (15% among films), against a bar of 10% and 69% for predicting no change", "least_change_taken_as_resolved": "17%"}}, "failed": {"Tauc gap, between like materials": "an error in a change of 29%, against a bar of 9% and 24% for predicting no change"}}, "atoms_in_the_cell": {"Ag": 5, "Ga": 25, "Te": 70}, "density_g_per_cm3": 5.611, "youngs_modulus_gpa": 23.248, "mean_coordination": 3.04, "mean_bond_length_angstrom": 2.716, "formation_energy_ev_per_atom": -0.145, "refractive_index": 4.031, "tauc_gap_ev": 0.731, "bulk_modulus_gpa": 17.607, "shear_modulus_gpa": 9.082, "hse06_gap_between_levels_at_gamma_ev": 0.367, "failures": ["It gave no response to a field. Its gap in r²SCAN is under 0.25 eV, which is too narrow for a finite field."], "structure_from_the_learned_potential": {"cubic_cell_side_angstrom": 14.622, "positions_angstrom": {"Ag": [[8.395, 9.796, 9.741], [14.565, 3.942, 4.981], [3.327, 10.641, 0.23], [2.069, 10.254, 10.584], [12.213, 6.706, 2.194]], "Ga": [[10.982, 14.068, 13.048], [1.496, 4.574, 11.363], [1.05, 13.312, 4.491], [7.683, 5.679, 10.535], [3.925, 13.345, 12.343], [7.396, 6.65, 3.402], [9.073, 1.901, 9.874], [5.651, 11.938, 9.291], [6.31, 9.459, 6.215], [0.672, 7.494, 13.711], [12.834, 6.622, 6.718], [4.17, 13.978, 3.942], [1.654, 13.604, 9.0], [1.037, 7.715, 3.755], [13.456, 12.189, 9.517], [8.669, 12.788, 7.931], [14.458, 3.941, 0.691], [4.492, 3.893, 10.174], [9.153, 9.462, 3.016], [13.719, 7.172, 9.862], [12.335, 11.526, 2.583], [8.763, 12.021, 0.894], [12.047, 12.987, 5.993], [11.275, 4.894, 11.707], [9.326, 3.136, 3.215]], "Te": [[13.722, 13.088, 1.018], [0.575, 7.373, 7.66], [13.646, 4.592, 10.417], [2.746, 5.873, 13.37], [0.885, 9.028, 1.239], [9.714, 4.134, 5.642], [6.222, 4.939, 4.921], [6.072, 6.744, 8.7], [7.022, 5.685, 0.943], [4.539, 0.582, 14.057], [6.354, 12.067, 6.734], [9.389, 9.52, 0.377], [5.37, 11.203, 12.956], [9.847, 7.257, 4.105], [10.067, 0.684, 2.579], [8.637, 14.165, 14.112], [12.332, 9.391, 1.013], [0.872, 11.198, 8.239], [6.109, 3.675, 8.084], [2.605, 12.615, 2.284], [6.211, 11.983, 1.533], [1.677, 12.092, 12.743], [4.769, 9.799, 10.513], [12.43, 0.863, 0.316], [13.153, 7.927, 4.475], [3.932, 8.534, 6.766], [2.639, 9.619, 4.563], [13.281, 5.996, 14.231], [3.036, 1.768, 3.78], [4.134, 14.043, 9.808], [3.16, 2.113, 6.578], [3.164, 6.251, 10.135], [9.841, 11.976, 3.372], [11.535, 7.808, 8.624], [6.69, 2.897, 3.108], [9.752, 4.47, 9.488], [7.968, 12.465, 10.437], [2.121, 0.333, 0.686], [10.433, 11.18, 6.931], [10.882, 7.292, 12.605], [6.086, 8.038, 14.385], [0.13, 1.117, 3.822], [0.618, 0.899, 7.527], [2.345, 4.486, 1.23], [10.151, 4.77, 1.25], [12.776, 3.819, 2.683], [1.866, 4.876, 7.121], [6.999, 1.468, 11.399], [14.572, 2.061, 13.499], [3.133, 12.93, 6.041], [2.155, 5.341, 4.086], [8.292, 7.887, 11.775], [8.943, 0.77, 7.434], [2.58, 2.313, 10.882], [8.198, 8.162, 7.495], [12.609, 14.336, 8.177], [6.547, 9.169, 3.576], [14.534, 8.864, 11.668], [6.603, 14.187, 3.18], [4.086, 8.38, 1.693], [11.304, 1.212, 11.118], [0.094, 13.837, 11.223], [12.371, 4.006, 6.642], [11.368, 11.023, 10.424], [10.47, 3.038, 13.401], [12.131, 11.759, 13.002], [13.84, 11.443, 4.819], [6.328, 4.069, 12.162], [11.861, 0.702, 4.715], [6.068, 1.056, 7.019]]}}, "structure_relaxed_by_dft": {"cubic_cell_side_angstrom": 14.916, "positions_angstrom": {"Ag": [[8.56, 10.028, 10.096], [14.81, 4.184, 4.885], [3.898, 11.303, 0.379], [2.331, 10.396, 10.807], [12.152, 6.418, 2.664]], "Ga": [[11.219, 14.35, 13.287], [1.51, 4.605, 11.444], [0.944, 13.514, 4.572], [7.91, 5.852, 10.81], [4.008, 13.601, 12.601], [7.559, 6.906, 3.455], [9.221, 1.957, 10.0], [5.794, 12.146, 9.535], [6.39, 9.668, 6.385], [0.784, 7.437, 13.865], [13.168, 6.822, 6.772], [4.067, 14.158, 3.897], [1.719, 13.764, 9.305], [1.169, 7.714, 3.659], [13.872, 12.217, 9.819], [8.717, 13.161, 8.055], [14.732, 4.033, 0.6], [4.565, 4.052, 10.411], [9.264, 9.788, 3.133], [14.041, 7.275, 10.008], [12.41, 11.879, 2.736], [9.002, 12.45, 0.977], [12.283, 13.215, 6.255], [11.508, 4.999, 11.897], [9.607, 3.249, 3.289]], "Te": [[13.776, 13.376, 1.047], [0.657, 7.372, 7.773], [13.907, 4.695, 10.602], [2.828, 5.759, 13.547], [1.311, 8.875, 1.171], [9.947, 4.306, 5.724], [6.68, 5.048, 5.063], [6.27, 6.97, 9.015], [6.981, 5.918, 1.047], [4.331, 0.622, 14.326], [6.355, 12.278, 6.939], [9.617, 9.856, 0.466], [5.703, 11.595, 13.192], [10.015, 7.579, 4.23], [10.356, 0.767, 2.75], [8.879, 14.534, 14.397], [12.289, 9.651, 1.28], [1.047, 11.328, 8.515], [6.068, 3.876, 8.249], [2.439, 12.837, 2.266], [6.41, 12.363, 1.554], [1.84, 12.189, 12.994], [5.064, 10.013, 10.898], [12.604, 0.932, 0.251], [13.558, 7.963, 4.386], [4.07, 8.531, 6.787], [2.577, 9.699, 4.767], [13.599, 6.224, 14.687], [2.906, 1.658, 3.718], [4.224, 14.257, 10.022], [3.227, 2.107, 6.473], [3.251, 6.437, 10.52], [9.912, 12.339, 3.508], [11.947, 8.09, 8.694], [6.967, 3.142, 3.074], [9.92, 4.574, 9.685], [8.143, 12.757, 10.586], [1.885, 0.241, 0.567], [10.505, 11.53, 7.085], [11.188, 7.362, 12.919], [6.103, 8.239, 14.629], [14.864, 1.034, 4.084], [0.59, 0.749, 7.852], [2.384, 4.325, 1.138], [10.443, 4.817, 1.271], [13.106, 3.732, 2.674], [1.721, 4.85, 7.029], [7.179, 1.575, 11.595], [14.811, 2.091, 13.725], [3.063, 13.134, 6.056], [2.242, 5.306, 3.948], [8.59, 8.054, 12.077], [9.009, 0.843, 7.568], [2.64, 2.377, 10.903], [8.293, 8.471, 7.773], [13.023, 14.458, 8.483], [6.673, 9.411, 3.727], [0.14, 8.897, 11.82], [6.527, 14.58, 3.24], [4.207, 8.871, 1.739], [11.489, 1.225, 11.29], [0.164, 13.886, 11.567], [12.68, 4.209, 6.625], [11.618, 11.277, 10.64], [10.762, 3.028, 13.478], [12.264, 11.981, 13.244], [13.991, 11.66, 4.929], [6.502, 4.158, 12.362], [12.015, 0.668, 5.018], [5.986, 1.321, 7.003]]}}, "run_times": ["melt and quench on the learned potential PET-MAD-S 1.6 (with VASP's single points, to correct its pressure), 6 runs (100 atoms): 4,055 to 6,390 s each on 4 vCPUs (AMD EPYC).", "r²SCAN+rVV10 relaxation in VASP, 6 runs (100 atoms): 796 to 1,926 s each on 16 vCPUs (AMD EPYC, Intel Xeon).", "a step, with no result, 4 runs: 144 to 19,903 s each on 16 vCPUs (AMD EPYC).", "r²SCAN+rVV10 elastic constants in VASP, 6 runs (100 atoms): 1,000 to 1,847 s each on 16 vCPUs (AMD EPYC, Intel Xeon).", "HSE06 levels in VASP, 4 runs (100 atoms): 252 to 369 s each on 16 vCPUs (AMD EPYC, Intel Xeon).", "r²SCAN optical spectrum in VASP, 4 runs (100 atoms): 491 to 1,449 s each on 16 vCPUs (AMD EPYC, Intel Xeon)."]}